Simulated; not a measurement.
{"formula": "Y6RuS4", "space_group": "Cmcm", "property": "optical response and colour of a metal", "method": {"name": "r²SCAN", "program": "dft", "known_error": "In our tests on 21 metals, its reflectance near 633 nm missed the measured one by 4 percentage points in the median, but by 19 to 28 in copper, TiN and AuAl₂, and in an earlier test by 38 in VN."}, "notes": ["The spectrum is that of independent particles, without local fields or spin–orbit coupling. The free electrons' damping isn't calculated, but taken as 0.1 eV. The transitions between bands are smeared by 0.1 eV, and their lifetimes, which would smooth peaks and dips, are left out.", "A reflectance is a flat surface's at normal incidence, and the colour is that of its mirror reflection in daylight. They and ε are means over polarisations. The film is free-standing and has that mean ε, and the sunlight is AM1.5G. The sphere is far smaller than the wavelength, and a value for a range is a mean over photon energy.", "The lowest plasmon is taken as the first energy at which ε₁ rises through zero with an ε₂ under 2, or under 5 if that zero is sharp. The strongest peak of energy loss can lie far higher. Over 8 eV ε₁ often grazes zero, so the plasmon can be many eV wide, and another zero could have counted. Its energy hasn't been tested against measurement."], "structure": {"cell": {"a": 3.846, "b": 12.871, "c": 20.173}, "sites": [["Y", "4a", 0, 0, 0], ["Y", "4c", 0, 0.1754, 0.25], ["Y", "8f", 0, 0.2714, 0.591], ["Y", "8f", 0, 0.439, 0.1672], ["Ru", "4c", 0, 0.8278, 0.25], ["S", "8f", 0, 0.0853, 0.1232], ["S", "8f", 0, 0.3593, 0.0376]], "relaxed_in": "r²SCAN", "starting_structure": "a guess, made by putting other elements into another crystal's structure, and relaxing or resizing it with learned potentials"}, "values": {"unscreened_plasma_energy_of_free_electrons_eV": 2.16, "least_unscreened_plasma_energy_over_polarisations_eV": 1.61, "polarisation_of_plasmon_and_onset": "along a", "lowest_plasmon_eV": 13.18, "interband_onset_eV": null, "reflectance_percent": {"450 nm": 35, "550 nm": 39, "633 nm": 44, "650 nm": 45}, "permittivity_at_633_nm": {"ε1": -1.4, "ε2": 9.0}, "interband_ε2": {"0.5 eV": 67, "0.75 eV": 51, "1 eV": 36, "1.25 eV": 21, "1.5 eV": 12, "2 eV": 8.9, "3 eV": 6.1, "5 eV": 5.6}, "plasmonic_quality_−ε1/ε2_at_633_nm": 0.15, "colour_CIELAB": {"L*": 70, "a*": 2, "b*": 6, "C*": 7}, "sunlight_absorbed_by_an_opaque_piece_percent": 47, "daylight_through_a_10_nm_film_percent": 46, "width_of_hyperbolic_range_eV": 0.0, "absorption_of_a_small_sphere_in_water_um2_per_um3": {"400 to 700 nm": 29, "700 to 1350 nm": 8.9}, "mean_interband_ε2_from_800_to_2500_nm": 36}, "ground_state": {"method": "r²SCAN", "program": "dft", "energy_above_hull_meV_per_atom": 0, "magnetic_order": "none"}, "notes_on_the_results": {"notes": ["The free electrons' plasma energy is 2.16 eV (2.6 along a, 2.1 along b and 1.6 along c). The plasmon is given for light polarised along a, where the crystal conducts best. That polarisation's ε₁ first rises through zero at 0.19 eV, but with an ε₂ of 209 that is too damped to count as a plasmon. The lowest zero that is sharp, or has little loss, is the plasmon at 13.18 eV.", "For light polarised along a, the ε₂ of the transitions between bands is already over 1 at 0.3 eV, the lowest energy that is looked at, so no onset is given. A clear window, in which it stays under 1 just above the plasmon, is looked for only where the plasmon lies under 5 eV.", "Between 0.5 and 5 eV, a small sphere of it in water absorbs with its most prominent peak at 3.60 eV, where its cross-section for each volume is 41 μm² per μm³ and ε is 0.12 + 5.2i for the polarisation that absorbs most. The sphere's plasmon needs ε₁ near −3.5 and a small ε₂.", "From 0.3 eV, the lowest energy that is looked at, to 1.05 eV, ε₁ is negative for one polarisation and positive for another, and that is the widest of several such stretches. But to count as hyperbolic it has to be larger in size than ε₂ in both, and no such range is 0.05 eV wide. Within that stretch it comes nearest at 0.84 eV, where ε is −27 + 44i along a, −19 + 51i along b and 15 + 34i along c."]}, "run_times": {"this_property": ["r²SCAN single point with independent-particle optics (22 atoms, 160 k-points, 318 bands, k·p interpolation between the k-points): 3.8 min on 16 vCPUs (AMD EPYC)."]}}